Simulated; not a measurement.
{"formula": "MgCl2·10H2O", "space_group": "C2/m", "property": "effective masses", "method": {"name": "r²SCAN+rVV10 without spin–orbit coupling or phonons, as the bare bands' conductivity masses, averaged over each edge's carriers at 300 K", "program": "The DFT code and BoltzTraP2 26.3.1"}, "notes": ["A carrier's mass is the harmonic mean over directions.", "The distance to the next band is the least at one k-point, among the states within 0.1 eV of the edge.", "Values are capped at 50 mₑ. A heavier mass is only rough, and the interpolation's noise can make it far too light.", "Coordinates of k are in the reciprocal axes of the conventional cell.", "The remaining notes are on the crystal's structure and ground state.", "In a crystal of molecules, the gap in r²SCAN+rVV10 was typically 35 to 45% narrower than by G₀W₀ in our tests."], "caution": "Some of these results are doubtful; see the notes after them.", "structure": {"cell": {"a": 10.521, "b": 7.475, "c": 7.856, "beta": 117.05}, "sites": [["Mg", "2a", 0, 0, 0], ["O", "4h", 0, 0.2428, 0.5], ["O", "4i", 0.0614, 0, 0.7861], ["O", "4i", 0.3903, 0, 0.0843], ["O", "8j", 0.1547, 0.1963, 0.1296], ["H", "4i", 0.3163, 0, 0.126], ["H", "4i", 0.4825, 0, 0.1989], ["H", "8j", 0.0472, 0.1016, 0.7], ["H", "8j", 0.0739, 0.3223, 0.4993], ["H", "8j", 0.1435, 0.3063, 0.0548], ["H", "8j", 0.1825, 0.2379, 0.2588], ["Cl", "4i", 0.296, 0, 0.5585]], "relaxed_in": "r²SCAN+rVV10", "starting_structure": "a calculated one from the Materials Cloud three-dimensional crystals database, as copied in the data set Massive Atomic Diversity"}, "values": {"electron_mass_mₑ": 0.46, "electron_masses_by_direction_mₑ": {"along b": 0.44, "at 8° from c": 0.47, "at 8° from the normal to the bc plane": 0.49}, "electron_density_of_states_mass_mₑ": 0.46, "effective_density_of_conduction_states_at_300_K_per_cm3": 7.8e+18, "conduction_bottom_at": "Γ", "distance_to_the_next_conduction_band_eV": 2.63, "hole_mass_mₑ": 6.0, "hole_masses_by_direction_mₑ": {"along b": 2.1, "at 5° from [10−1]": "over 50", "at 13° from [101]": "over 50"}, "hole_density_of_states_mass_mₑ": 11, "effective_density_of_valence_states_at_300_K_per_cm3": 9.7e+20, "valence_top_at": "zone-boundary point k = (1, 0, 0)", "distance_to_the_next_valence_band_eV": 0.02}, "ground_state": {"method": "r²SCAN+rVV10", "program": "dft", "energy_above_hull_meV_per_atom": 1, "magnetic_order": "none"}, "notes_on_the_results": {"notes": ["Holes, whose edge lies at the zone-boundary point k = (1, 0, 0): 2.11 mₑ along b, 71 at 5° from [10−1] and 110 at 13° from [101], with a harmonic mean of 6.02. Their density-of-states mass, with all bands and valleys, is 11.5 mₑ. At the edge's own wavevector, the next band lies 0.21 eV lower. Among the states within 0.1 eV of the edge, that vertical distance falls to about 0.02 eV."], "on_the_method": {"known_error": "We have no test on crystals of molecules or on bands as narrow as its holes', whose masses depend strongly on the functional, and whose real carriers often hop as small polarons."}}, "run_times": {"this_property": ["r²SCAN+rVV10 single point with band energies, 7 runs (33 atoms, 36 k-points): from 7 s (bands at 41 k-points) to 27 s (bands at 296 k-points) on 16 vCPUs (AMD EPYC), summing to 91 s.", "BoltzTraP2, band interpolation and Boltzmann transport (33 atoms, 6 bands, 616 irreducible k-points): 25 s on 4 vCPUs (AMD EPYC).", "Together these used 26 vCPU-minutes."]}}